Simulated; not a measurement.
{"formula": "Y3Pt5Cu2", "space_group": "P4/mbm", "property": "relaxed structure and formation energy", "method": {"name": "r²SCAN", "program": "our DFT code", "known_error": "On alloys and other crystals with few anions or none in our tests, it missed measured formation enthalpies by 0.05 eV per atom and volumes by 1.5% on average. Its competing phases and elements may have used any of our builds. Put on one zero, their energies agreed within 0.13 meV per atom in nine of ten, but about one magnetic run in fifty ended in another state."}, "notes": ["A learned potential took the relaxation's first steps, and DFT finished it. No distortion of lower symmetry was looked for, except any that an order of spins or orbitals brings, so the crystal may be unstable against one.", "The values with spin–orbit coupling rest on a further run, with no atom moved. All the others leave it out. In our tests on six compounds, our DFT code and VASP differed by 0.01 eV per atom on average in the coupling's effect on the formation energy.", "The hull is built from a list of measured and predicted phases of these elements, in the same method. Most of those were relaxed by a learned potential and then loosely by DFT, which in a few left the potential's cell as it was.", "In our tests the cohesive energies of 22 transition metals missed by 0.4 eV per atom on average, and a compound carries its elements' errors in proportion.", "The states at the Fermi level are averaged over about 0.1 eV.", "A label such as Y1 counts that element's sites, in the structure's order.", "The formation energy is relative to hcp Y (ferromagnetic in r²SCAN, unlike the real metal; the moments lower that metal by about 40 meV per Y atom), fcc Pt and fcc Cu.", "Our list of phases has no other structure of this formula, so none was compared."], "values": {"formation_energy_eV_per_atom": -0.976, "energy_above_hull_meV_per_atom": 24, "cohesive_energy_eV_per_atom": 5.83, "band_gap_eV": 0.0, "states_at_fermi_level_per_eV_per_atom": 0.38, "unenhanced_sommerfeld_coefficient_mJ_per_K2_per_mol_of_atoms": 0.91, "density_g_per_cm3": 12.7, "volume_Å3_per_atom": 17.9, "magnetic_order": "none", "formation_energy_with_spin_orbit_eV_per_atom": -0.952, "band_gap_with_spin_orbit_eV": 0.0, "states_at_fermi_level_with_spin_orbit_per_eV_per_atom": 0.41, "dimensions_of_bonding": 3, "is_polar": false, "nearest_neighbours_Å": {"Pt–Cu": 2.53, "Y–Cu": 2.78, "Y–Pt": 2.92}, "neighbours": {"Y1": "8 Pt at 2.92 Å and 4 Y at 3.52 Å", "Y2": "3 Cu (1 at 2.78 and 2 at 2.86 Å), 10 Pt (2 at 3.08, 4 at 3.13 and 4 at 3.24 Å) and 2 Y at 3.52 Å", "Pt1": "4 Cu at 2.53 Å, 4 Pt at 2.81 Å and 4 Y at 3.08 Å", "Pt2": "2 Cu at 2.57 Å, 4 Pt (1 at 2.81, 1 at 2.88 and 2 at 3.06 Å) and 6 Y (2 at 2.92, 2 at 3.13 and 2 at 3.24 Å)", "Cu": "6 Pt (2 at 2.53 and 4 at 2.57 Å) and 3 Y (1 at 2.78 and 2 at 2.86 Å)"}, "shortest_distances_of_other_pairs_Å": {"Cu–Cu": 3.2}, "lowest_mixture_of_other_formulas": [{"formula": "YPt2", "space_group": "Cmcm", "share_of_atoms": 0.45, "formation_energy_eV_per_atom": -1.216, "structure_is_from": "our own calculations"}, {"formula": "Y3Pt4", "space_group": "R-3", "share_of_atoms": 0.35, "formation_energy_eV_per_atom": -1.296, "structure_is_by_analogy": true}, {"formula": "Cu", "share_of_atoms": 0.2}], "energy_above_that_mixture_meV_per_atom": 24}, "structure": {"cell": {"a": 9.548, "c": 3.927}, "sites": [["Y", "2a", 0, 0, 0], ["Y", "4g", 0.1754, 0.6754, 0], ["Pt", "2c", 0, 0.5, 0.5], ["Pt", "8j", 0.0719, 0.215, 0.5], ["Cu", "4g", 0.3814, 0.8814, 0]], "relaxed_in": "r²SCAN", "before_relaxation": {"source": "a calculated one from the Alexandria database", "space_group": "P4/mbm", "cell": {"a": 9.596, "c": 3.985}, "sites": [["Y", "2a", 0, 0, 0], ["Y", "4g", 0.1753, 0.6753, 0], ["Pt", "2c", 0, 0.5, 0.5], ["Pt", "8j", 0.0725, 0.2138, 0.5], ["Cu", "4g", 0.3816, 0.8816, 0]]}}, "notes_on_the_results": {"notes": ["The YPt₂ in the mixture lies 45 meV per atom below a measured form, which is in space group Fd-3m (COD 2310882).", "The relaxed crystal is itself among the listed phases, one from Alexandria.", "No lower state came from starting with parallel spins."]}, "run_times": {"relaxation_and_ground_state": ["The learned potential PET-MAD, first guess at the structure, which DFT may not use (20 atoms): 15 s on 4 vCPUs (AMD EPYC).", "Our DFT code, r²SCAN single point, 4 runs (20 atoms): from 24 s (90 k-points, light settings) to 47 s (90 k-points, spin-polarised, light settings) on 4 vCPUs, summing to 2.1 min.", "Our DFT code, r²SCAN single point (20 atoms, 252 k-points): 11 s on 16 vCPUs (AMD EPYC).", "Our DFT code, r²SCAN relaxation (20 atoms, 108 k-points, 5 steps): 13 s on 16 vCPUs (AMD EPYC).", "Our DFT code, r²SCAN single point with band energies (20 atoms, 112 k-points, bands at 90 k-points): 15 s on 16 vCPUs (AMD EPYC).", "Our DFT code, r²SCAN single point with density of states (20 atoms, 72 k-points, 576-point k-mesh for the density of states): 12 s on 16 vCPUs (AMD EPYC).", "Our DFT code, r²SCAN+SOC single point with density of states (20 atoms, 72 k-points, 576-point k-mesh for the density of states): 67 s on 16 vCPUs (AMD EPYC).", "Together these used 41 vCPU-minutes."]}}